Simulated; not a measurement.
{"formula": "Ru2MnGa", "space_group": "Fm-3m", "property": "surface energy and work function", "of": {"face": "(1 1 1)", "terminations": ["Ga, with Ru at 0.86 Å beneath it as cut", "Ru, with Mn at 0.86 Å beneath it as cut"]}, "method": {"name": "r²SCAN on a slab", "program": "dft", "known_error": "In our r²SCAN tests on four faces of Fe and Ni, work functions were 0.25 to 1.0 eV too low, and Fe's mean surface energy matched measurement; other magnets' are untested."}, "notes": ["Those differ slightly, which adds to the error of any difference between the runs, and can by itself fail a check.", "The slab was started in the crystal's magnetic order, and no other was tried at the face.", "The surface stress is rough: in our test on one face of a metal, it went from 0.8 to 1.9 N/m with the mesh and the thickness.", "The moments are sizes, for each element's outermost atoms, however deep those lie. Each is within a sphere whose radius is about 0.4 of its atom's shortest bond, so a change in that bond at the face changes the value by that alone.", "The cut breaks 26.0 Ru–Ga (2.58 Å), 19.5 Mn–Ga (2.98 Å), 19.5 Ru–Ru (2.98 Å) and 13.0 Ru–Mn (2.58 Å) bonds per nm², for the two new faces together.", "The slab's two sides differ, so its energy and stress are their means, and any pair of numbers is in the order of the terminations.", "The slab is bare and stoichiometric. A learned potential (PET-OMat) chose its cut and starting positions, from which r²SCAN relaxed it, with its middle held. A reconstruction may have been missed, and no other thickness was tried.", "The remaining notes are on the crystal's structure and ground state.", "r²SCAN can give a metal moments that are too large, or that the real one lacks, and can choose the wrong order."], "structure": {"cell": {"a": 5.958}, "sites": [["Ru", "8c", 0.25, 0.25, 0.25], ["Mn", "4a", 0, 0, 0], ["Ga", "4b", 0.5, 0.5, 0.5]], "relaxed_in": "r²SCAN", "starting_structure": "a calculated one from the Materials Cloud three-dimensional crystals database, as copied in the data set Massive Atomic Diversity", "slab": {"atoms": 16, "thickness_A": 13.7, "surface_cell": {"a": 4.22, "b": 4.22, "gamma": 120.0}}}, "values": {"mean_surface_energy_J_per_m2": 3.0, "work_function_eV": [4.72, 4.41], "mean_tensile_surface_stress_averaged_over_directions_N_per_m": 0.7, "outer_atoms_move_out_from_slab_middle_A": [{"Ga": -0.12}, {"Ru": -0.16}], "moment_within_spheres_of_topmost_atoms_μB": [{"Mn": 3.45}, {"Mn": 3.45}], "their_moment_within_spheres_in_the_crystal_μB": [{"Mn": 3.02}, {"Mn": 3.02}]}, "ground_state": {"method": "r²SCAN", "program": "dft", "energy_above_hull_meV_per_atom": 0, "magnetic_order": "antiferromagnetic"}, "notes_on_the_results": {"notes": ["Another cut of this face gives 2.79 J/m², as the mean of its two sides.", "Another cut of this face gives 3.01 J/m²."]}, "run_times": {"this_property": ["The learned potential PET-OMat, first guess at the structure, which DFT may not use (8 atoms): 10 s on 4 vCPUs (AMD EPYC).", "The learned potential PET-OMat, screening and relaxations of candidate slabs, 3 runs (at most 96 atoms): from 23 s (1 face) to 65 s (7 faces) on 16 vCPUs (AMD EPYC), summing to 1.9 min.", "r²SCAN relaxation in a fixed cell, 5 runs (spin-polarised, cell with vacuum): from 35 s (16 atoms, 81 k-points, 6 steps) to 2.8 min (32 atoms, 45 k-points, 5 steps) on 16 vCPUs (AMD EPYC), summing to 8.9 min.", "r²SCAN single point, 8 runs (spin-polarised): from 21 s (8 atoms, 1,690 k-points) to 4.3 min (32 atoms, 104 k-points, cell with vacuum) on 16 vCPUs (AMD EPYC), summing to 17 min.", "r²SCAN single point (16 atoms, 169 k-points, spin-polarised, cell with vacuum): 57 s on 16 vCPUs (AMD EPYC).", "Together these used 7.7 vCPU-hours.", "These runs were for 5 cuts of its faces together."]}}